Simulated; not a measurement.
{"formula": "PbCr4S8", "space_group": "C2/m", "property": "relaxed structure and formation energy", "method": {"name": "r²SCAN", "program": "our DFT code", "known_error": "On magnetic metals in our tests, it missed measured formation enthalpies by 0.08 eV per atom and volumes by 2% on average. Its competing phases and elements may have used any of our builds. Put on one zero, their energies agreed within 0.13 meV per atom in nine of ten, but about one magnetic run in fifty ended in another state."}, "notes": ["A learned potential took the relaxation's first steps, and DFT finished it. No distortion of lower symmetry was looked for, except any that an order of spins or orbitals brings, so the crystal may be unstable against one.", "The values with spin–orbit coupling rest on a further run, with no atom moved and the spins started along c. All the others leave it out. In our tests on six compounds, our DFT code and VASP differed by 0.01 eV per atom on average in the coupling's effect on the formation energy.", "The hull is built from a list of measured and predicted phases of these elements, in the same method. Most of those were relaxed by a learned potential and then loosely by DFT, which in a few left the potential's cell as it was.", "In our tests the cohesive energies of 22 transition metals missed by 0.4 eV per atom on average, and a compound carries its elements' errors in proportion.", "Without spin–orbit coupling, which lowers free atoms of Tl, Pb, Bi and Po, the cohesive energy is too high.", "A label such as Cr1 counts that element's sites, in the structure's order.", "The formation energy is relative to fcc Pb, antiferromagnetic bcc Cr and orthorhombic S₈.", "Our list of phases has no other structure of this formula, so none was compared.", "Without a U, r²SCAN can turn an insulating sulfide or selenide with moments into a metal, as r²SCAN did GaV₄S₈ in our tests, though most such metals had no gap in HSE06 either.", "r²SCAN can give a metal moments that are too large, or that the real one lacks, and can choose the wrong order."], "caution": "Some of these results are doubtful; see the notes after them.", "structure": {"cell": {"a": 11.854, "b": 6.831, "c": 8.957, "beta": 129.28}, "sites": [["Pb", "2a", 0, 0, 0], ["Cr", "4h", 0, 0.2706, 0.5], ["Cr", "4i", 0.2603, 0, 0.5119], ["S", "4i", 0.0002, 0, 0.3262], ["S", "4i", 0.4832, 0, 0.2923], ["S", "8j", 0.2404, 0.2461, 0.3066]], "relaxed_in": "r²SCAN", "before_relaxation": {"source": "a calculated one from the Alexandria database", "space_group": "C2/m", "cell": {"a": 11.844, "b": 6.821, "c": 8.98, "beta": 129.02}, "sites": [["Pb", "2a", 0, 0, 0], ["Cr", "4h", 0, 0.2724, 0.5], ["Cr", "4i", 0.2622, 0, 0.5123], ["S", "4i", 0.0033, 0, 0.3311], ["S", "4i", 0.4826, 0, 0.2918], ["S", "8j", 0.2418, 0.2469, 0.3085]]}}, "values": {"formation_energy_eV_per_atom": -0.861, "energy_above_hull_meV_per_atom": 45, "cohesive_energy_eV_per_atom": 3.97, "band_gap_eV": 0.0, "states_at_fermi_level_per_eV_per_atom": 0.26, "unenhanced_sommerfeld_coefficient_mJ_per_K2_per_mol_of_atoms": 0.61, "density_g_per_cm3": 3.97, "volume_Å3_per_atom": 21.59, "magnetic_order": "ferromagnetic", "kind_of_order_is_decided_in_this_method": false, "net_moment_μB_per_formula_unit": 10.0, "formation_energy_with_spin_orbit_eV_per_atom": -0.841, "band_gap_with_spin_orbit_eV": 0.0, "states_at_fermi_level_with_spin_orbit_per_eV_per_atom": 0.27, "dimensions_of_bonding": 3, "is_polar": false, "nearest_neighbours_Å": {"Cr–S": 2.34, "Pb–S": 2.92}, "neighbours": {"Pb": "6 S (2 at 2.92 and 4 at 2.93 Å)", "Cr1": "6 S (2 at 2.34, 2 at 2.39 and 2 at 2.42 Å) [CrS₆ octahedron, angles 80 to 96°]", "Cr2": "6 S at 2.36 to 2.40 Å [CrS₆ octahedron, angles 85 to 94°]", "S1": "3 Cr (1 at 2.40 and 2 at 2.42 Å) and 1 Pb at 2.92 Å", "S2": "3 Cr (2 at 2.34 and 1 at 2.36 Å)", "S3": "3 Cr (1 at 2.38 and 2 at 2.39 Å) and 1 Pb at 2.93 Å"}, "shortest_distances_of_other_pairs_Å": {"Cr–Cr": 3.13, "Pb–Cr": 3.55}, "lowest_mixture_of_other_formulas": [{"formula": "Cr2S3", "space_group": "R-3", "share_of_atoms": 0.769, "formation_energy_eV_per_atom": -1.044, "structure_is_from": "the Materials Project"}, {"formula": "PbS", "space_group": "Fm-3m", "share_of_atoms": 0.154, "formation_energy_eV_per_atom": -0.666, "structure_is_from": "the Materials Project"}, {"formula": "S", "share_of_atoms": 0.077}], "energy_above_that_mixture_meV_per_atom": 45}, "notes_on_the_results": {"notes": ["The states at the Fermi level are averaged over about 0.1 eV. Its bands overlap so little that this average may be what gives it most of them, so they and the Sommerfeld coefficient are only rough.", "Another state ties with parallel spins, which are shown by convention.", "Through its 6 S, Pb shares faces with 2 Cr, and corners with 12 Cr. Through its 6 S, Cr1 shares edges with 6 Cr, and corners with 4 Pb. Through its 6 S, Cr2 shares a face with 1 Pb, edges with 6 Cr, and corners with 2 Pb.", "The magnetic order is undecided, since the lowest states are too close to rank with confidence.", "It has no gap, as the valence and conduction bands overlap, by at least 0.08 eV.", "With spin–orbit coupling it has no gap, as the valence and conduction bands, of both spins together, overlap by at least 0.09 eV. Without it there is none, as they overlap by at least 0.08 eV. The two overlaps come from different k-points, so a change in them needn't all be the coupling's."]}, "run_times": {"relaxation_and_ground_state": ["The learned potential PET-OMat, first guess at the structure, which DFT may not use (13 atoms): 12 s on 4 vCPUs (AMD EPYC).", "Our DFT code, r²SCAN single point, 2 runs (13 atoms): 21 s (32 k-points, spin-polarised) and 22 s (5×5×5 k-mesh, light settings) on 4 vCPUs (Intel Xeon).", "Our DFT code, r²SCAN single point, 32 runs (spin-polarised): from 12 s (13 atoms, 120 k-points, light settings) to 2.3 min (26 atoms, 180 k-points) on 16 vCPUs (Intel Xeon), summing to 15 min.", "Our DFT code, r²SCAN relaxation, 3 runs (spin-polarised): from 42 s (13 atoms, 160 k-points, 7 steps) to 2.3 min (13 atoms, 144 k-points, 8 steps) on 16 vCPUs (Intel Xeon), summing to 4.2 min.", "Our DFT code, r²SCAN single point with band energies, 4 runs (13 atoms, 360 k-points, spin-polarised): from 28 s (bands at 5 k-points) to 65 s (bands at 227 k-points) on 16 vCPUs (Intel Xeon), summing to 2.9 min.", "Our DFT code, r²SCAN single point with density of states (13 atoms, 100 k-points, 800-point k-mesh for the density of states, spin-polarised): 24 s on 16 vCPUs (Intel Xeon).", "Our DFT code, r²SCAN+SOC single point with density of states (13 atoms, 100 k-points, 800-point k-mesh for the density of states): 3.5 min on 16 vCPUs (Intel Xeon).", "Our DFT code, r²SCAN+SOC single point with band energies (13 atoms, 100 k-points, bands at 18 k-points): 29 s on 16 vCPUs (Intel Xeon).", "Together these used 7.1 vCPU-hours."]}}